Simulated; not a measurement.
{"formula": "Tl5BiF8", "space_group": "R-3m", "property": "orbital make-up of the electronic states", "method": {"name": "r²SCAN, with Löwdin's projections of the states", "program": "our DFT code", "known_error": "In our tests on 61 crystals, our DFT code and VASP agreed within 0.05 eV on a centre and 1 point on a share nine times in ten, but another choice of orbitals often changes a share by 10 to 60% of itself, and typically moves a centre by 0.1 eV, or by 0.3 for an early metal's d and 0.7 for a metal's p."}, "notes": ["Our DFT code projects the states on free atoms' orbitals, made orthogonal by Löwdin's method, and our own script averages over energy, so counts and shares are approximate.", "A shell's centre is the mean energy of the middle 80% of its filled states, over all its element's atoms, and its marks are the means around their 10% and 90% points. Its count includes its share of the bonds, so a formally empty shell has one too.", "What a shell has below the lowest energy that is counted, as in the 2s bands of N, O and F, is left out, so its count can be short.", "Energies are from the valence-band top, and states are counted down to −12 eV, or −17 for Tl 6s and Bi 6s. A shell may have gaps between its marks, so its centre is a mean and needn't be a level. Weight in a distant band can pull a mark far out, and the centre too.", "The shares of the highest filled and the lowest empty state are means over any states that are degenerate with them. Those within 0.3 eV can differ, since a flatter band nearby can outweigh that state.", "The rest of the states lies in shells that aren't named, such as most elements' outer s, or in no orbital, as between the atoms.", "These states are calculated without spin–orbit coupling, which would split Bi 6p and Tl 6p.", "The remaining notes are on the crystal's structure and ground state.", "Without spin–orbit coupling, the gap in r²SCAN of a compound of Pb, Bi or Po can be far wider than the real one, as it is in PbTe and Bi₂Te₃.", "With spin–orbit coupling a gap in r²SCAN is usually too narrow, so it needn't be nearer the real one than the gap without."], "structure": {"cell": {"a": 7.82, "c": 19.325}, "sites": [["Tl", "6c", 0, 0, 0.3703], ["Tl", "9d", 0.5, 0, 0.5], ["Bi", "3a", 0, 0, 0], ["F", "6c", 0, 0, 0.2452], ["F", "18h", 0.1364, 0.8636, 0.0688]], "relaxed_in": "r²SCAN", "starting_structure": "a calculated one from the Alexandria database"}, "values": {"filled_shells": {"Tl 6s": {"electrons_per_atom": 1.9, "centre_eV": -2.61, "lower_mark_eV": -4.7, "upper_mark_eV": -0.4}, "Tl 6p": {"electrons_per_atom": 0.5, "centre_eV": -2.86, "lower_mark_eV": -4.4, "upper_mark_eV": -0.9}, "Bi 6s": {"electrons_per_atom": 1.8, "centre_eV": -7.67, "lower_mark_eV": -9.6, "upper_mark_eV": -0.4}, "Bi 6p": {"electrons_per_atom": 1.0, "centre_eV": -4.29, "lower_mark_eV": -4.7, "upper_mark_eV": -3.6}, "F 2p": {"electrons_per_atom": 5.6, "centre_eV": -2.89, "lower_mark_eV": -4.4, "upper_mark_eV": -1.2}}, "shares_within_0.3_eV_of_the_valence_band_top_percent": {"F 2p": 55, "Tl 6s": 34, "Bi 6s": 8, "Tl 6p": 2, "the rest": 1}, "shares_within_0.3_eV_of_the_conduction_band_bottom_percent": {"Tl 6p": 79, "Bi 6p": 8, "F 2p": 4, "Tl 6s": 3, "the rest": 7}, "shares_of_the_highest_filled_state_percent": {"F 2p": 58, "Tl 6s": 31, "Bi 6s": 10, "the rest": 1}, "shares_of_the_lowest_empty_state_percent": {"Tl 6p": 77, "Bi 6p": 14, "F 2p": 1, "the rest": 8}}, "ground_state": {"method": "r²SCAN", "program": "our DFT code", "energy_above_hull_meV_per_atom": 85, "magnetic_order": "none"}, "notes_on_the_results": {"notes": ["The remaining notes are on the crystal's structure and ground state.", "The crystal's relaxation began in space group C2/m with 14 atoms in the primitive cell, and ended within 0.03 Å of the higher symmetry of space group R-3m."]}, "run_times": {"this_property": ["Our DFT code, r²SCAN single point with density of states (14 atoms, 5×5×5 k-mesh, 10×10×10 k-mesh for the density of states): 73 s on 16 vCPUs (Intel Xeon)."]}}